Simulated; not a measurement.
{"formula": "MgIn2S4", "space_group": "Imma", "property": "relaxed structure and ground state", "method": {"name": "r²SCAN", "program": "dft", "in_general": "The crystal is relaxed with density functional theory in a plane-wave PAW code, using r²SCAN, a meta-GGA functional, with spin. DFT starts from a learned potential's guess (PET-MAD or PET-OMat) where that lies near the starting structure, and from the starting structure too where the guess goes far. A few collinear magnetic orders are tried wherever a moment survives, and the relaxation keeps the starting symmetry unless such an order lowers it. All this is at 0 K, for perfectly ordered crystals, without zero-point energy, spin–orbit coupling, a Hubbard U or long-range dispersion forces.", "caveats": ["The real crystal is a cubic spinel that is mostly inverse, with Mg and In mixed on the octahedral sites. This is an ordered model of the wholly inverse one, in Imma, whose a and b axes lie at 45° to the cube's."]}, "values": {"volume_Å3_per_atom": 22.25, "density_g_per_cm3": 4.07, "formation_energy_eV_per_atom": -1.043, "cohesive_energy_eV_per_atom": 3.66, "band_gap_eV": 1.52, "least_direct_gap_eV": 1.52, "magnetic_order": "none"}, "structure": {"cell": {"a": 7.662, "b": 7.579, "c": 10.729}, "sites": [["Mg", "4a", 0, 0, 0], ["In", "4c", 0.25, 0.25, 0.25], ["In", "4e", 0, 0.25, 0.6152], ["S", "8h", 0, 0.0121, 0.2417], ["S", "8i", 0.2283, 0.25, 0.0083]], "relaxed_in": "r²SCAN", "starting_structure": "a guess, made by putting its elements into the structure of NiFe2O4 from the Materials Project", "before_relaxation": {"space_group": "Imma", "cell": {"a": 7.584, "b": 7.587, "c": 10.657}, "sites": [["Mg", "4a", 0, 0, 0], ["In", "4c", 0.25, 0.25, 0.25], ["In", "4e", 0, 0.25, 0.6225], ["S", "8h", 0, 0.0135, 0.2477], ["S", "8i", 0.2404, 0.25, 0.0084]]}}, "notes_on_the_results": {"notes": ["Relaxed MgIn₂S₄: space group Imma, 14 atoms in the primitive cell, 22.25 Å³ per atom, 4.07 g/cm³", "Neighbours: Mg has 6 S (4 at 2.58 and 2 at 2.59 Å) [MgS₆ octahedron, angles 85 to 95°]. In1 has 6 S (2 at 2.60 and 4 at 2.63 Å) [InS₆ octahedron, angles 85 to 95°]. In2 has 4 S (2 at 2.47 and 2 at 2.51 Å) [InS₄ tetrahedron, angles 105 to 115°]. S1 has 3 In (1 at 2.51 and 2 at 2.63 Å) and 1 Mg at 2.59 Å. S2 has 2 In at 2.47 and 2.60 Å and 2 Mg at 2.58 Å. The shortest Mg–Mg distance is 3.79 Å, Mg–In 3.80 Å and In–In 3.83 Å.", "Formation energy: −1.043 eV per atom, from hcp Mg (space group P6_3/mmc), tetragonal In (space group I4/mmm) and orthorhombic S₈ (space group Fddd).", "Magnetism: no moments survive from a start with parallel spins.", "Band gap (r²SCAN): 1.52 eV, direct, at Γ. The valence bands are as high at a point near k = (0.42, 0, 0), to within 0.01 eV. Here k is in the reciprocal axes of the conventional cell."]}, "run_times": {"this_calculation": ["The learned potential PET-MAD, first guess at the structure, which DFT may not use (14 atoms): 12 s on 4 vCPUs (Intel Xeon).", "r²SCAN single point, 2 runs (14 atoms): 8 s (3×3×3 k-mesh, spin-polarised) and 11 s (5×5×5 k-mesh) on 4 vCPUs (AMD EPYC).", "r²SCAN relaxation (14 atoms, 3×3×3 k-mesh, 4 steps): 7 s on 4 vCPUs (AMD EPYC).", "r²SCAN single point with band energies (14 atoms, 3×3×3 k-mesh, bands at 55 k-points): 7 s on 16 vCPUs (AMD EPYC).", "r²SCAN single point with band energies, 2 runs (14 atoms, 3×3×3 k-mesh): 8 s (bands at 15 k-points) and 9 s (bands at 33 k-points) on 4 vCPUs (AMD EPYC).", "Together these used 5.5 vCPU-minutes."]}}